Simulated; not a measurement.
{"formula": "Mg6NiCu5", "space_group": "Immm", "property": "optical response and colour of a metal", "method": {"name": "r²SCAN", "program": "dft", "known_error": "In our tests on 21 metals, its reflectance near 633 nm missed the measured one by 4 percentage points in the median, but by 19 to 28 in copper, TiN and AuAl₂, and in an earlier test by 38 in VN."}, "notes": ["The spectrum is that of independent particles, without local fields or spin–orbit coupling. The free electrons' damping isn't calculated, but taken as 0.1 eV. The transitions between bands are smeared by 0.1 eV, and their lifetimes, which would smooth peaks and dips, are left out.", "A reflectance is a flat surface's at normal incidence, and the colour is that of its mirror reflection in daylight. They and ε are means over polarisations. The film is free-standing and has that mean ε, and the sunlight is AM1.5G. The sphere is far smaller than the wavelength, and a value for a range is a mean over photon energy. The dip is the lowest clear local minimum from 390 to 750 nm, and its place is only rough.", "r²SCAN puts the filled d bands of Cu too high, so any transitions from them begin too low, in a true metal by some tenths of an eV.", "The lowest plasmon is taken as the first energy at which ε₁ rises through zero with an ε₂ under 2, or under 5 if that zero is sharp. The strongest peak of energy loss can lie far higher. Over 8 eV ε₁ often grazes zero, so the plasmon can be many eV wide, and another zero could have counted. Its energy hasn't been tested against measurement."], "values": {"unscreened_plasma_energy_of_free_electrons_eV": 7.23, "least_unscreened_plasma_energy_over_polarisations_eV": 7.04, "polarisation_of_plasmon_and_onset": "none, as they are those of the mean ε", "lowest_plasmon_eV": 12.57, "interband_onset_eV": null, "reflectance_percent": {"450 nm": 77, "550 nm": 78, "633 nm": 71, "650 nm": 71}, "permittivity_at_633_nm": {"ε1": -16, "ε2": 21}, "dip_in_reflectance": {"wavelength_nm": 670, "reflectance_percent": 70}, "interband_ε2": {"0.5 eV": 43, "0.75 eV": 32, "1 eV": 17, "1.25 eV": 15, "1.5 eV": 17, "2 eV": 21, "3 eV": 5.4, "5 eV": 3.5}, "plasmonic_quality_−ε1/ε2_at_633_nm": 0.74, "colour_CIELAB": {"L*": 90, "a*": -4, "b*": 0, "C*": 4}, "sunlight_absorbed_by_an_opaque_piece_percent": 21, "daylight_through_a_10_nm_film_percent": 21, "width_of_hyperbolic_range_eV": 0.0, "absorption_of_a_small_sphere_in_water_um2_per_um3": {"400 to 700 nm": 14, "700 to 1350 nm": 3.3}, "mean_interband_ε2_from_800_to_2500_nm": 22}, "structure": {"cell": {"a": 4.38, "b": 6.219, "c": 13.153}, "sites": [["Mg", "4g", 0, 0.2447, 0], ["Mg", "8l", 0, 0.2526, 0.3357], ["Ni", "2b", 0, 0.5, 0.5], ["Cu", "2c", 0.5, 0.5, 0], ["Cu", "4i", 0, 0, 0.1674], ["Cu", "4j", 0.5, 0, 0.3324]], "relaxed_in": "r²SCAN", "starting_structure": "a calculated one from the Alexandria database"}, "ground_state": {"method": "r²SCAN", "program": "dft", "energy_above_hull_meV_per_atom": 58, "magnetic_order": "none"}, "notes_on_the_results": {"notes": ["The DFT code found the electrons' ground state again for the spectrum, with its own PAW datasets, at the structure that an earlier build had relaxed. The spectrum's ε₁ includes, at each photon energy, the part from the empty bands above those that are summed, and from the atoms' cores where their datasets allow that.", "The free electrons' plasma energy is 7.23 eV (7.4 along a, 7.3 along b and 7.0 along c). With the transitions between bands, the lowest plasmon lies at 12.57 eV, where the mean ε₁ rises through zero and ε₂, with the free electrons' part, is 0.79.", "Up to 8 eV, the mean ε₂ of the transitions between bands has a local peak of 20 at 1.9 eV. It is already over 1 at 0.3 eV, the lowest energy that is looked at, so no onset is given. A clear window, in which it stays under 1 just above the plasmon, is looked for only where the plasmon lies under 5 eV.", "The absorption of a small sphere of it in water has no strong, clear peak between 0.5 and 5 eV, but rises to 151 μm² per μm³ by 5 eV. The sphere's plasmon needs ε₁ near −3.5 and a small ε₂.", "ε₁ only grazes zero at the plasmon of 12.57 eV, so a small change in ε₁ would remove that crossing. At energies just above the plasmon it stays under 0.02, and it turns negative again at 12.98 eV. Its widest positive stretch after that is from 13.79 eV to the spectrum's end, at 22.13 eV.", "The remaining notes are on the crystal's structure and ground state.", "The crystal's relaxation began in space group C2/m with 12 atoms in the primitive cell, and ended within 0.03 Å of the higher symmetry of space group Immm."]}, "run_times": {"this_property": ["r²SCAN single point with independent-particle optics (12 atoms, 320 k-points, 62 empty bands, k·p interpolation between 160 of the k-points): 2.1 min on 16 vCPUs (Intel Xeon)."]}}